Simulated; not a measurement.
{"formula": "NiRhPt2", "space_group": "P4/mmm", "property": "magnetic ground state among collinear orders", "method": {"name": "r²SCAN", "program": "dft", "known_error": "On metals of V to Ni other than oxides and halides in our tests, it told rightly whether a magnet has a net moment or is an antiferromagnet in 82 of 96, made strong magnets' net moments 14% too large on average, and gave moments to 13 of 22 that have no magnetic order. Its competing phases and elements may have used any of our builds. Put on one zero, their energies agreed within 0.13 meV per atom in nine of ten, but about one magnetic run in fifty ended in another state."}, "notes": ["The moments are spins alone, and a site's is that within a sphere whose radius is about 0.4 of its atom's shortest bond.", "The values with spin–orbit coupling rest on a further run, with no atom moved and the spins started along c. All the others leave it out.", "Moments that are too large can reverse the polarisation's sign, as they do in iron.", "In our tests r²SCAN made most magnetic metals' net moments too large, a few by over half. A weak moment can be several times too large, and even a large one may not be real."], "caution": "Some of these results are doubtful; see the notes after them.", "values": {"magnetic_order": "ferromagnetic", "kind_of_order_is_decided_in_this_method": true, "net_moment_μB_per_formula_unit": 1.89, "magnetisation_T": 0.4, "site_moments_μB": {"Ni": 1.03, "Rh": 0.51, "Pt": 0.23}, "spin_polarisation_at_fermi_level_percent": -40, "with_spin_orbit": {"sizes_of_spin_moments_μB": {"Ni": 0.98, "Rh": 0.48, "Pt": 0.22}, "net_spin_moment_μB_per_formula_unit": 1.8}, "without_it_on_the_same_k_points": {"sizes_of_spin_moments_μB": {"Ni": 1.01, "Rh": 0.49, "Pt": 0.22}, "net_spin_moment_μB_per_formula_unit": 1.83}, "list_of_orders": [{"order": "parallel spins", "energy_meV_per_magnetic_atom": 0}, {"order": "spins opposed in all of the Ni–Ni pairs at 3.80 Å and all at 3.82 Å (no moment on Rh)", "energy_meV_per_magnetic_atom": 27}, {"order": "spins opposed in 1/4 of the Ni–Rh pairs at 2.70 Å, none of the Ni–Ni pairs at 3.80 Å and half at 3.82 Å (0.3 μB on Rh)", "energy_meV_per_magnetic_atom": 55}]}, "structure": {"cell": {"a": 3.817, "c": 3.812}, "sites": [["Ni", "1a", 0, 0, 0], ["Rh", "1c", 0.5, 0.5, 0], ["Pt", "2e", 0, 0.5, 0.5]], "relaxed_in": "r²SCAN", "starting_structure": "a calculated one from the Alexandria database"}, "ground_state": {"method": "r²SCAN", "program": "dft", "energy_above_hull_meV_per_atom": 29}, "notes_on_the_results": {"notes": ["By their coarse meshes of k-points, the list's energies can be several meV off.", "The polarisation is averaged over about 0.1 eV, and is negative since it favours the minority spin.", "Another structure of this formula, one built by analogy with a form of CoNiPt₂, in space group P4/mmm too but with its atoms arranged differently, lies 10 meV per atom below the crystal.", "This is the lowest state found from 11 collinear starts. The list's distances and energies, per Ni, are from rougher runs with fewer k-points, on the structure relaxed from parallel spins. With the two compared states relaxed and with the full k-points, the best other state lies 31 meV per Ni higher. The list leaves out further states, from +72 up."]}}